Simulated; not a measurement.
{"formula": "Ba4AuS3", "space_group": "Pmmm", "property": "relaxed structure and formation energy", "method": {"name": "r²SCAN+rVV10", "program": "dft"}, "notes": ["A learned potential took the relaxation's first steps, and DFT finished it. No distortion of lower symmetry was looked for, except any that an order of spins or orbitals brings, so the crystal may be unstable against one.", "The values with spin–orbit coupling rest on a further run, with no atom moved and the spins started along c. All the others leave it out.", "The hull is built from a list of measured and predicted phases of these elements, in the same method. Most of those were relaxed by a learned potential and then loosely by DFT, which in a few left the potential's cell as it was.", "In our tests the cohesive energies of 22 transition metals missed by 0.4 eV per atom on average, and a compound carries its elements' errors in proportion.", "The states at the Fermi level are averaged over about 0.1 eV.", "A label such as Ba1 counts that element's sites, in the structure's order.", "The formation energy is relative to bcc Ba, fcc Au and orthorhombic S₈.", "Our list of phases has no other structure of this formula, so none was compared."], "caution": "Some of these results are doubtful; see the notes after them.", "values": {"formation_energy_eV_per_atom": -1.936, "energy_above_hull_meV_per_atom": 90, "cohesive_energy_eV_per_atom": 4.68, "band_gap_eV": 0.0, "states_at_fermi_level_per_eV_per_atom": 0.51, "unenhanced_sommerfeld_coefficient_mJ_per_K2_per_mol_of_atoms": 1.2, "density_g_per_cm3": 5.23, "volume_Å3_per_atom": 33.45, "magnetic_order": "ferromagnetic", "kind_of_order_is_decided_in_this_method": false, "net_moment_μB_per_formula_unit": 0.36, "formation_energy_with_spin_orbit_eV_per_atom": -1.937, "band_gap_with_spin_orbit_eV": 0.0, "states_at_fermi_level_with_spin_orbit_per_eV_per_atom": 0.37, "dimensions_of_bonding": 3, "is_polar": false, "nearest_neighbours_Å": {"Ba–S": 3.15, "Ba–Au": 3.21}, "neighbours": {"Ba1": "2 Au at 3.21 Å and 4 S at 3.25 Å", "Ba2": "6 S at 3.21 Å [BaS₆ octahedron]", "Ba3": "4 S (2 at 3.15 and 2 at 3.21 Å) and 2 Au at 3.31 Å [BaS₄, with angles of 91 and 177°]", "Au": "6 Ba (2 at 3.21 and 4 at 3.31 Å) [octahedron, angles 86 to 94°]", "S1": "6 Ba (4 at 3.15 and 2 at 3.21 Å)", "S2": "6 Ba (4 at 3.21 and 2 at 3.25 Å)"}, "lowest_mixture_of_other_formulas": [{"formula": "BaS", "space_group": "Fm-3m", "share_of_atoms": 0.75, "formation_energy_eV_per_atom": -2.448, "structure_is_from": "the Materials Project"}, {"formula": "BaAu", "space_group": "Pnma", "share_of_atoms": 0.25, "formation_energy_eV_per_atom": -0.756, "structure_is_from": "the Materials Project"}], "energy_above_that_mixture_meV_per_atom": 90}, "structure": {"cell": {"a": 4.501, "b": 6.414, "c": 9.268}, "sites": [["Ba", "1a", 0, 0, 0], ["Ba", "1c", 0, 0, 0.5], ["Ba", "2t", 0.5, 0.5, 0.2619], ["Au", "1e", 0, 0.5, 0], ["S", "1g", 0, 0.5, 0.5], ["S", "2s", 0.5, 0, 0.2532]], "relaxed_in": "r²SCAN+rVV10", "before_relaxation": {"source": "a calculated one from the Open Quantum Materials Database", "space_group": "Pmmm", "cell": {"a": 4.558, "b": 6.486, "c": 9.362}, "sites": [["Ba", "1a", 0, 0, 0], ["Ba", "1c", 0, 0, 0.5], ["Ba", "2t", 0.5, 0.5, 0.2637], ["Au", "1e", 0, 0.5, 0], ["S", "1g", 0, 0.5, 0.5], ["S", "2s", 0.5, 0, 0.254]]}}, "notes_on_the_results": {"notes": ["Through its 4 S, Ba1 shares edges with 4 Ba, and corners with 12 Ba (Ba–S–Ba 91 to 179°). Through its 6 S, Ba2 shares edges with 12 Ba, and corners with 6 Ba (Ba–S–Ba 179 to 180°). Through its 4 S, Ba3 shares edges with 5 Ba, and corners with 10 Ba (Ba–S–Ba 91 to 180°). That count leaves out Au.", "The magnetic order is undecided, since no order with opposed spins was tried. DFT often gives a metal weak moments that the real one lacks, so this one's may not be real."], "on_the_method": {"known_error": "On compounds with a large volume per atom in our tests, it missed measured formation enthalpies by 0.06 eV per atom and volumes by 1.7% on average. Its competing phases and elements may have used any of our builds. Put on one zero, their energies agreed within 0.13 meV per atom in nine of ten, but about one magnetic run in fifty ended in another state."}}, "run_times": {"relaxation_and_ground_state": ["The learned potential PET-MAD, first guess at the structure, which DFT may not use (8 atoms): 18 s on 4 vCPUs (AMD EPYC).", "r²SCAN+rVV10 single point, 4 runs (8 atoms): from 12 s (120 k-points, light settings) to 33 s (120 k-points, spin-polarised, light settings) on 4 vCPUs (Intel Xeon), summing to 83 s.", "r²SCAN+rVV10 single point (8 atoms, 320 k-points, spin-polarised): 17 s on 16 vCPUs (Intel Xeon).", "r²SCAN+rVV10 relaxation (8 atoms, 140 k-points, spin-polarised, 5 steps): 9 s on 16 vCPUs (AMD EPYC).", "r²SCAN+rVV10 single point with band energies (8 atoms, 320 k-points, bands at 174 k-points, spin-polarised): 19 s on 16 vCPUs (Intel Xeon).", "r²SCAN+rVV10 single point with density of states (8 atoms, 108 k-points, 864-point k-mesh for the density of states, spin-polarised): 9 s on 16 vCPUs (AMD EPYC).", "r²SCAN+rVV10+SOC single point with density of states (8 atoms, 108 k-points, 864-point k-mesh for the density of states): 34 s on 16 vCPUs (Intel Xeon).", "Together these used 30 vCPU-minutes."]}}